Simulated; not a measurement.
{"formula": "CaPt3Si2", "space_group": "C2/m", "property": "electric field gradients and quadrupole couplings", "method": {"name": "r²SCAN", "program": "dft", "known_error": "These runs use's own PAW data, which differ from the ground state's."}, "notes": ["The gradients are for atoms at rest. Vzz is the tensor's principal value of largest size. A coupling is the size of eQVzz/h, for the isotope's tabulated quadrupole moment Q (Stone, IAEA, INDC(NDS)-0833, 2021). A site's number counts its element's sites in the structure's order.", "Spin–orbit coupling is left out, which can move the gradients at and beside Pt. In our tests it moved some heavy elements' by next to nothing, and Bi's in Bi₂Se₃ by over half."], "caution": "Some of these results are doubtful; see the notes after them.", "structure": {"cell": {"a": 16.087, "b": 3.965, "c": 9.886, "beta": 106.65}, "sites": [["Ca", "2a", 0, 0, 0], ["Ca", "4i", 0.157, 0, 0.698], ["Pt", "2d", 0, 0.5, 0.5], ["Pt", "4i", 0.0373, 0, 0.3232], ["Pt", "4i", 0.2216, 0, 0.3938], ["Pt", "4i", 0.3259, 0, 0.0475], ["Pt", "4i", 0.3757, 0, 0.7999], ["Si", "4i", 0.1987, 0, 0.1308], ["Si", "4i", 0.3623, 0, 0.5507], ["Si", "4i", 0.4624, 0, 0.2226]], "relaxed_in": "r²SCAN", "starting_structure": "a guess, made by putting other elements into another crystal's structure, and relaxing or resizing it with learned potentials"}, "values": {"sites": {"Ca1": {"Vzz_1e21_V_per_m2": -3.17, "asymmetry": 0.5, "isotope": "43Ca", "quadrupole_coupling_size_MHz": 3.12, "highest_NQR_line_MHz": 0.652}, "Ca2": {"Vzz_1e21_V_per_m2": 1.45, "asymmetry": 0.8, "isotope": "43Ca", "quadrupole_coupling_size_MHz": 1.43, "highest_NQR_line_MHz": 0.285}, "Pt1": {"Vzz_1e21_V_per_m2": -9.55, "asymmetry": 0.29, "Vzz_axis": "along a"}, "Pt2": {"Vzz_1e21_V_per_m2": 8.18, "asymmetry": 0.79, "Vzz_axis": "at 79° to its shortest bond (to Si)"}, "Pt3": {"Vzz_1e21_V_per_m2": -9.62, "asymmetry": 0.49, "Vzz_axis": "at 13° to its shortest bond (to Si)"}, "Pt4": {"Vzz_1e21_V_per_m2": -17.3, "asymmetry": 0.97, "Vzz_axis": "at 73° to its shortest bond (to Si)"}, "Pt5": {"Vzz_1e21_V_per_m2": -14.0, "asymmetry": 0.23, "Vzz_axis": "at 16° to its shortest bond (to Si)"}, "Si1": {"Vzz_1e21_V_per_m2": -2.2, "asymmetry": 0.9}, "Si2": {"Vzz_1e21_V_per_m2": 2.09, "asymmetry": 0.36}, "Si3": {"Vzz_1e21_V_per_m2": 4.3, "asymmetry": 0.13}}}, "ground_state": {"method": "r²SCAN", "program": "dft", "energy_above_hull_meV_per_atom": 1, "magnetic_order": "none"}, "notes_on_the_results": {"notes": ["By Löwdin's projections in the DFT code, Pt3's d orbitals hold 9.02 electrons, and dxy + dx²−y² − (dxz + dyz)/2 − dz² is +0.07, with z along the axis of Vzz; Pt4's d orbitals hold 9.01 electrons, and dxy + dx²−y² − (dxz + dyz)/2 − dz² is +0.08, with z along the axis of Vzz; Pt5's d orbitals hold 8.98 electrons, and dxy + dx²−y² − (dxz + dyz)/2 − dz² is +0.07, with z along the axis of Vzz. These counts move charge from anions to cations, so they compare only between sites with like neighbours, and to about 0.03 electron. A positive imbalance makes Vzz more positive, but uneven p orbitals, which aren't counted, often outweigh it.", "The gradient at Pt1, Pt2, Pt3, Pt4 and Pt5 is what is left of large parts that cancel.", "At Ca1, Ca2, Si1, Si2 and Si3, a coarser mesh of k-points may change the gradient by up to a quarter, or by 0.04 × 10²¹ V/m² where it is small.", "We haven't compared a gradient at Pt1, Pt2, Pt3, Pt4 and Pt5 with measurement, so the known error doesn't cover it.", "Where the asymmetry is near 1, Vzz's sign and axis say little.", "The remaining notes are on the crystal's structure and ground state.", "Learned potentials relaxed some other structures of this formula and put them higher, and DFT didn't calculate them, so one may still be lower."]}, "run_times": {"this_property": ["r²SCAN single point with electric field gradients (18 atoms, 768 k-points): 33 s on 16 vCPUs (Intel Xeon).", "r²SCAN single point with electric field gradients on a coarser k-mesh as a check (18 atoms, 375 k-points): 2.6 min on 4 vCPUs (Intel Xeon).", "r²SCAN single point (18 atoms, 375 k-points): 30 s on 16 vCPUs (AMD EPYC).", "Together these used 27 vCPU-minutes."]}}